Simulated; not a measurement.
{"property": "local vibrational modes of a defect", "host": "bulk 2H-MoS₂", "formula": "MoS2", "defect": "O on a site of S paired with an interstitial H", "symbol": "O_S–H_i", "charge": "0", "space_group_of_the_host": "P6_3/mmc", "series": ["Local modes of an interstitial H paired with another defect, in bulk 2H-MoS₂", "Local modes of O_S–H_i in bulk 2H-MoS₂, by charge", "Local modes of O_S–H_i(0) across hosts"], "method": "Every value is calculated by DFT, and not measured, in the plane-wave PAW program VASP 6.6.1, and is in the meta-GGA r²SCAN unless it's under another method's name. The cell has 72 sites, on the measured lattice (Physical Review B 65, 0921051, 2002), with one mean-value k-point, a cutoff of 500 eV and the PAW files H_GW, Mo_sv_GW, O_GW_new and S_GW. Each run began with a rough one in PBEsol. The form and spin that it starts from were the lowest at this charge in HSE06, in a search of many sites, shapes and spins in our DFT code, on an earlier build, in which this charge is stable for some Fermi levels. That leaves out states whose carrier spreads into the host's bands. Such a search misses a lower form in about 4% of cases. r²SCAN relaxed that start, and moved each light atom (H#1 and O#2) by ±0.02 Å along three axes. The other force constants began as the perfect supercell's in r²SCAN, with guessed springs for new bonds. Those that a local mode needs were then calculated, by further moves along it, until at least 95% of it lay along calculated moves. That analysis is by our own code. To compare methods, the screened hybrid HSE06 and the GGAs PBEsol and RPBE were each set to relax the defect in that cell, and to move it there along the highest of those modes, up to three (only the highest of a degenerate set), allowing for a small change in their shape. All keep that one lattice. Each method's own would change its values. A stretch's anharmonic levels solve Schrödinger's equation on r²SCAN's curve along that mode alone. That leaves out its coupling to bends, rotation and the neighbours' own motion, which matters most for H between two atoms or in a strong hydrogen bond. There is no dispersion term, spin–orbit coupling, temperature or zero-point expansion of the lattice.", "lab_check": "For modes of H, r²SCAN passed a check against 43 measured lines, mostly stretches, in Si, Ge, III–V and II–VI compounds and oxides. Taking the anharmonic fundamental where one is given, it was 3.3% off on average and 12% at worst, and its changes between defects in one host were 15% off, with the right sign in all 61 that were over 3%. Ten of those stretches have only a harmonic value, which was 5% too high on average. With the same anharmonic shifts, HSE06 was about 4% off (mostly too high), PBEsol 6% (mostly too low) and RPBE 3%. For modes of heavier atoms, r²SCAN passed a check against 45 measured lines in semiconductors, with none in an oxide. It found no mode for one. Its harmonic values of the rest were 2.0% off on average and 9% at worst, and its changes between defects in one host were 8% off, with the right sign in 269 of the 270 that were over 3%. HSE06 was about 2% off, and PBEsol and RPBE 3 to 4% too low. Over both H and heavier atoms, 45 isotope shifts were 4.6% off. Most of the measured lines were read in abstracts, reviews and tables, and no mode in a gap of the host's bands was among them.", "known_error": "In 95 defects in oxides, nitrides and other crystals with wide gaps, a cell of about twice this size changed local modes by 0.5% on average and 2.6% at most, but for one that relaxed otherwise. A 2×2×2 k-mesh changed those of about 120 defects by 0.2% on average and 3% at most. Harder PAW files at 950 eV changed 115 defects' modes by 0.5% on average and 7% at most. Moving every atom changed three defects' by at most 0.2%. A mode near a band's edge can count as local in one cell and not in another, and one can be missed if it's weakly localised, above all in a gap, or if it lies mostly on a displaced neighbour. Under 1,000 cm⁻¹ HSE06's values, which come from its forces, are now and then rough. ", "definitions": "A local mode here lies outside the perfect crystal's phonon bands (over 1% above their top, or in a gap and 2.5% clear of them), and has at least 30% of its kinetic energy on the light atoms and their neighbours. The defect's other atoms may have modes of their own, which are given apart, and only where they were calculated and lie over 2% above the bands. The point group is that of the atoms within about 3 Å of the defect, to 0.05 Å. Modes that it makes degenerate are given as one, at their mean, since the cell's shape and its k-points can split them, and can lower the point group too. Wavenumbers are harmonic unless they're called anharmonic, and are for each element's commonest isotope. Whether a mode shows in infrared absorption or Raman scattering isn't calculated. A light atom's force constants and own wavenumbers are with every other atom held, along its three principal axes, and aren't lines of a spectrum. Its quartiles are those of the wavenumbers among which its kinetic energy along that axis is shared once all atoms move. Inside the host's bands these are rough, since they rest mostly on the perfect crystal's force constants, and are no sharp lines. A small v is a vacancy.", "notes": ["PBEsol has no values, as by our test it relaxed to another structure, or put the unpaired electrons elsewhere.", "RPBE has no values, as by our test it relaxed to another structure, or put the unpaired electrons elsewhere."], "structure_in_r²SCAN": {"shape": "One H lies between the sites, with 1 O at 0.97 Å, 3 Mo at 2.77 to 3.16 Å and 7 S at 2.93 to 3.22 Å. One O lies 0.32 Å from a 3-fold site of S, with 1 H at 0.97 Å and 3 Mo at 2.15 to 2.40 Å. Those two atoms are 0.97 Å apart.", "point_group": "Cs", "atoms_Å": {"H#1": "0.000 0.000 0.000", "O#2": "0.000 -0.185 0.957", "Mo#3": "1.564 0.598 2.205", "Mo#4": "-1.566 0.598 2.206", "Mo#5": "-0.003 -2.187 2.281"}, "largest_force_left_eV/Å": 0.008}, "electrons_in_r²SCAN": {"net_spin_μB": 1, "moments_in_the_atoms'_spheres_μB": {"O#2": 0.05, "Mo#3": 0.08, "Mo#4": 0.08, "Mo#5": 0.49}, "least_gap_within_one_spin_at_the_k_point_eV": 0.41, "energies_of_other_net_spins_above_it_unrelaxed_eV": {"3 μB": 1.36}}, "top_of_the_host's_phonon_bands_in_r²SCAN": "476 cm⁻¹, from the force constants of a perfect cell of 120 sites. Those lack the long-range field of the longest longitudinal optical waves, which may lie higher, or in a gap. Without that field a gap among the optical bands can also close, and a mode in it then isn't listed.", "local_modes": [{"r²SCAN_wavenumber_cm⁻¹": 3546, "degeneracy": 1, "lies": "645% above the host's phonon bands", "motion": "It mainly stretches O#2–H#1.", "shares_of_its_kinetic_energy": {"H#1": 0.94, "O#2": 0.06}, "moves_for_a_longest_of_1": {"H#1": "0.00 0.18 -0.98", "O#2": "0.00 -0.01 0.06"}, "changes_of_bonds_with_those_moves": {"H#1–O#2": 1.06}, "direction_of_H#1's_move": "10° from the c axis", "isotopes_in_r²SCAN": [{"change": "D in place of H at H#1", "wavenumber_cm⁻¹": 2582, "shift_cm⁻¹": -963.9, "ratio_of_H's_to_D's": 1.373}, {"change": "¹⁸O in place of ¹⁶O at O#2", "wavenumber_cm⁻¹": 3534, "shift_cm⁻¹": -11.6}], "anharmonic_in_r²SCAN": {"fundamental_cm⁻¹": 3300, "change_from_the_harmonic_%": -6.9, "first_overtone_cm⁻¹": 6305, "fundamental_with_D_cm⁻¹": 2456, "ratio_of_H's_to_D's": 1.344, "change_in_O#2–H#1_in_Å_and_energy_in_eV": ["-0.255 2.926", "-0.127 0.496", "0.000 0.000", "0.127 0.259", "0.255 0.754", "0.382 1.208", "0.510 1.511"]}, "by_method_cm⁻¹": {"r²SCAN": 3546, "HSE06": 3702}, "methods'_range_as_%_of_their_mean": 4.3}, {"r²SCAN_wavenumber_cm⁻¹": 802, "degeneracy": 1, "lies": "69% above the host's phonon bands", "motion": "H#1 moves across its bond to O#2: a bend, or wag.", "shares_of_its_kinetic_energy": {"H#1": 0.87, "O#2": 0.13}, "moves_for_a_longest_of_1": {"H#1": "-1.00 -0.01 0.00", "O#2": "0.10 0.00 0.00"}, "direction_of_H#1's_move": "90° from the c axis", "isotopes_in_r²SCAN": [{"change": "D in place of H at H#1", "wavenumber_cm⁻¹": 614, "shift_cm⁻¹": -187.7, "ratio_of_H's_to_D's": 1.306}, {"change": "¹⁸O in place of ¹⁶O at O#2", "wavenumber_cm⁻¹": 796, "shift_cm⁻¹": -5.6}], "by_method_cm⁻¹": {"r²SCAN": 802, "HSE06": 839}, "methods'_range_as_%_of_their_mean": 4.5}, {"r²SCAN_wavenumber_cm⁻¹": 666, "degeneracy": 1, "lies": "40% above the host's phonon bands", "motion": "H#1 moves across its bond to O#2: a bend, or wag.", "shares_of_its_kinetic_energy": {"H#1": 0.83, "O#2": 0.17}, "moves_for_a_longest_of_1": {"H#1": "0.01 -0.97 -0.23", "O#2": "0.00 0.11 -0.04"}, "changes_of_bonds_with_those_moves": {"O#2–Mo#5": 0.11}, "direction_of_H#1's_move": "77° from the c axis", "isotopes_in_r²SCAN": [{"change": "D in place of H at H#1", "wavenumber_cm⁻¹": 515, "shift_cm⁻¹": -150.8, "ratio_of_H's_to_D's": 1.293}, {"change": "¹⁸O in place of ¹⁶O at O#2", "wavenumber_cm⁻¹": 660, "shift_cm⁻¹": -6.1}], "by_method_cm⁻¹": {"r²SCAN": 666, "HSE06": 636}, "methods'_range_as_%_of_their_mean": 4.6}, {"r²SCAN_wavenumber_cm⁻¹": 495, "degeneracy": 1, "lies": "4% above the host's phonon bands, but so near them that the longest longitudinal optical waves, which the cell lacks, may reach it", "shares_of_its_kinetic_energy": {"O#2": 0.63, "Mo#3": 0.08, "Mo#4": 0.08, "H#1": 0.03}, "moves_for_a_longest_of_1": {"H#1": "0.00 0.20 -0.81", "O#2": "0.00 -0.41 -0.91", "Mo#3": "0.07 0.05 0.12", "Mo#4": "-0.07 0.05 0.12"}, "changes_of_bonds_with_those_moves": {"O#2–Mo#3": 0.82, "O#2–Mo#4": 0.81, "O#2–Mo#5": 0.2}, "direction_of_O#2's_move": "24° from the c axis", "isotopes_in_r²SCAN": [{"change": "D in place of H at H#1", "wavenumber_cm⁻¹": 489, "shift_cm⁻¹": -6.3, "ratio_of_H's_to_D's": 1.013}, {"change": "¹⁸O in place of ¹⁶O at O#2", "wavenumber_cm⁻¹": 481, "shift_cm⁻¹": -14.6}]}], "light_atoms_in_r²SCAN": [{"atom": "H#1", "neighbours_Å": {"O#2": 0.975}, "principal_axes": [{"axis": "0.00 -0.18 0.98", "force_constant_eV/Å²": 43.9, "own_wavenumber_cm⁻¹": 3441, "quartiles_cm⁻¹": [3550, 3550, 3550]}, {"axis": "1.00 0.01 0.00", "force_constant_eV/Å²": 2.14, "own_wavenumber_cm⁻¹": 759, "quartiles_cm⁻¹": [800, 800, 800]}, {"axis": "-0.01 0.98 0.18", "force_constant_eV/Å²": 1.39, "own_wavenumber_cm⁻¹": 613, "quartiles_cm⁻¹": [670, 670, 670]}], "harmonic_zero_point_energy_saved_by_D_meV": 84}, {"atom": "O#2", "neighbours_Å": {"H#1": 0.975, "Mo#3": 2.149, "Mo#4": 2.151, "Mo#5": 2.4}, "principal_axes": [{"axis": "0.00 -0.11 0.99", "force_constant_eV/Å²": 53.4, "own_wavenumber_cm⁻¹": 953, "quartiles_cm⁻¹": [240, 500, 500]}, {"axis": "1.00 0.00 0.00", "force_constant_eV/Å²": 12.3, "own_wavenumber_cm⁻¹": 458, "quartiles_cm⁻¹": [370, 420, 420]}, {"axis": "0.00 0.99 0.11", "force_constant_eV/Å²": 8.57, "own_wavenumber_cm⁻¹": 382, "quartiles_cm⁻¹": [220, 240, 500]}]}], "bonds_by_method_Å": {"H#1–O#2": {"r²SCAN": 0.975, "HSE06": 0.967}}, "host_crystal": {"primitive_cell_Å": ["3.1690 0.0000 0.0000", "-1.5845 2.7444 0.0000", "0.0000 0.0000 12.3240"], "supercell_matrices": {"72 sites": [[2, 4, 0], [2, -2, 0], [-1, 0, -1]]}}, "run_times": ["r²SCAN relaxation, force constants and local modes, in VASP, in the small cell (73 atoms): 4,965 s on 32 vCPUs (AMD EPYC).", "HSE06 relaxation and displacements, in VASP, in the small cell (73 atoms): 20,307 s on 32 vCPUs (AMD EPYC).", "PBEsol relaxation and displacements, in VASP, in the small cell (73 atoms): 2,802 s on 16 vCPUs (AMD EPYC).", "RPBE relaxation and displacements, in VASP, in the small cell (73 atoms): 1,981 s on 16 vCPUs (AMD EPYC).", "r²SCAN single point at another spin, in VASP, in the small cell (73 atoms): 210 s on 16 vCPUs (AMD EPYC)."]}